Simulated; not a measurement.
{"formula": "Cs5KF6", "space_group": "C2/m", "property": "effective masses", "method": {"name": "r²SCAN without spin–orbit coupling or phonons, as the bare bands' conductivity masses, averaged over each edge's carriers at 300 K", "program": "The DFT code and BoltzTraP2 26.3.1", "known_error": "We have no test on bands as narrow as its holes', whose masses depend strongly on the functional, and whose real carriers often hop as small polarons, while in our tests the electrons' masses of 12 semiconductors were 8% off HSE06's."}, "notes": ["A carrier's mass is the harmonic mean over directions.", "The distance to the next band is the least at one k-point, among the states within 0.1 eV of the edge.", "Coordinates of k are in the reciprocal axes of the conventional cell.", "The remaining notes are on the crystal's structure and ground state.", "The gap of a halide in r²SCAN is typically 25 to 35% too narrow, by our tests."], "structure": {"cell": {"a": 7.238, "b": 12.529, "c": 7.219, "beta": 109.55}, "sites": [["Cs", "2a", 0, 0, 0], ["Cs", "4g", 0, 0.3326, 0], ["Cs", "4h", 0, 0.1665, 0.5], ["K", "2d", 0, 0.5, 0.5], ["F", "4i", 0.269, 0, 0.7399], ["F", "8j", 0.2346, 0.3446, 0.7378]], "relaxed_in": "r²SCAN", "starting_structure": "a calculated one from the Alexandria database"}, "values": {"electron_mass_mₑ": 0.45, "electron_masses_by_direction_mₑ": {"at 8° from the normal to the bc plane": 0.44, "along b": 0.45, "at 8° from c": 0.46}, "electron_density_of_states_mass_mₑ": 0.45, "effective_density_of_conduction_states_at_300_K_per_cm3": 7.5e+18, "conduction_bottom_at": "Γ", "distance_to_the_next_conduction_band_eV": 0.98, "hole_mass_mₑ": 3.3, "hole_masses_by_direction_mₑ": {"at 2° from [10−1]": 1.6, "along b": 6.8, "at 2° from [101]": 6.9}, "hole_density_of_states_mass_mₑ": 10, "effective_density_of_valence_states_at_300_K_per_cm3": 8.3e+20, "valence_top_at": "zone-boundary point k = (0, 1, 0)", "distance_to_the_next_valence_band_eV": 0.0}, "ground_state": {"method": "r²SCAN", "program": "dft", "energy_above_hull_meV_per_atom": 14, "magnetic_order": "none"}, "notes_on_the_results": {"notes": ["The interpolation failed our checks on a uniform k-mesh of 192 points, so these masses are from one of 512, with any finer points near the band edges."]}, "run_times": {"this_property": ["r²SCAN single point with band energies, 11 runs (12 atoms, 36 k-points): from 5 s (bands at 63 k-points) to 50 s (bands at 773 k-points) on 16 vCPUs (Intel Xeon), summing to 3.2 min.", "r²SCAN single point with band energies (12 atoms, 36 k-points, bands at 1 k-point): 11 s on 4 vCPUs (Intel Xeon).", "BoltzTraP2, band interpolation and Boltzmann transport (12 atoms, 12 bands, 585 irreducible k-points): 7 s on 4 vCPUs (AMD EPYC).", "BoltzTraP2, band interpolation and Boltzmann transport (12 atoms, 12 bands, 1,777 irreducible k-points): 2.7 min on 32 vCPUs (Intel Xeon).", "Together these used 2.3 vCPU-hours."]}}